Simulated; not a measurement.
{"material": "amorphous Ta₅₉Al₁₈Zr₁₈Si₅ oxide", "nominal_atomic_percent": {"Al": 5.62, "O": 68.8, "Si": 1.56, "Ta": 18.41, "Zr": 5.62}, "how_its_cells_were_made": "The learned potential PET-MAD-S 1.6 cooled 6 melts of about 100 atoms (starting temperature 3900 to 4300 K) at 85 to 94 K/ps, with its pressure corrected to DFT's, to 45% of their starting temperature, and then to 300 K in a few ps. VASP, in r²SCAN+rVV10 without spin, then relaxed each glass's atoms and volume at 0 K. Springs kept the hot anions from pairing. So fast a quench leaves more disorder than a real glass has, and the composition may really crystallise or unmix.", "cell": "Number 2 of 6. One cell's values scatter about the glass's.", "atoms_in_the_cell": {"Al": 5, "O": 69, "Si": 2, "Ta": 19, "Zr": 5}, "structure": {"method": "A learned potential's quench, last relaxed in r²SCAN+rVV10 by our DFT code.", "cubic_cell_side_angstrom": 10.887, "positions_angstrom": {"Al": [[5.1, 0.48, 5.41], [8.24, 2.72, 2.96], [7.66, 1.06, 6.67], [4.32, 8.18, 6.2], [3.43, 10.8, 7.63]], "O": [[5.76, 4.1, 7.71], [0.99, 9.03, 1.83], [7.63, 0.02, 10.34], [0.19, 0.6, 1.49], [4.54, 10.11, 6.47], [6.09, 7.91, 6.07], [5.81, 10.74, 3.97], [8.11, 6.44, 3.64], [7.85, 2.75, 1.29], [3.39, 4.75, 3.04], [2.67, 1.5, 1.42], [10.58, 5.68, 0.01], [7.31, 5.35, 5.99], [2.43, 7.72, 10.69], [10.57, 8.07, 10.84], [9.48, 6.74, 6.04], [0.19, 1.98, 5.73], [3.82, 1.32, 4.44], [7.11, 6.48, 8.52], [2.06, 3.75, 5.14], [6.61, 0.1, 1.78], [9.39, 5.16, 8.6], [3.55, 9.72, 2.76], [4.67, 5.75, 9.97], [3.98, 7.81, 7.95], [4.8, 4.08, 5.0], [2.19, 7.13, 3.11], [2.3, 1.07, 6.83], [1.06, 2.44, 3.31], [10.5, 6.88, 2.42], [8.64, 1.05, 3.26], [5.31, 3.03, 10.32], [7.87, 10.77, 5.41], [10.28, 10.49, 9.67], [7.81, 7.2, 1.06], [10.79, 10.16, 6.79], [8.18, 2.81, 6.49], [4.24, 0.98, 8.71], [0.45, 5.53, 4.33], [0.5, 3.01, 0.82], [0.41, 8.41, 4.78], [4.77, 0.62, 0.36], [1.48, 10.87, 4.14], [3.89, 6.61, 5.27], [6.02, 1.74, 6.15], [5.27, 8.58, 10.6], [10.86, 2.7, 8.88], [8.16, 8.57, 9.91], [1.27, 5.18, 8.73], [8.92, 9.75, 1.56], [2.74, 3.38, 10.04], [6.96, 10.88, 7.91], [8.92, 8.86, 4.0], [1.98, 5.41, 0.85], [1.83, 0.79, 9.75], [5.95, 5.78, 2.4], [8.47, 8.69, 7.43], [9.22, 1.03, 7.84], [6.91, 3.43, 3.94], [2.71, 8.81, 5.45], [2.1, 9.69, 7.97], [5.14, 2.6, 2.13], [10.35, 4.26, 6.54], [7.46, 5.1, 10.64], [0.06, 7.69, 8.06], [6.6, 8.51, 2.66], [7.76, 2.97, 9.27], [9.52, 3.69, 3.56], [1.53, 6.52, 6.32]], "Si": [[7.09, 6.95, 2.51], [1.12, 1.88, 1.78]], "Ta": [[1.03, 8.7, 6.71], [6.4, 3.73, 5.95], [0.16, 5.89, 7.44], [8.44, 10.12, 8.68], [6.09, 4.54, 9.52], [7.55, 7.1, 6.82], [9.8, 7.23, 4.17], [9.21, 3.25, 8.13], [5.2, 4.17, 3.11], [2.03, 9.09, 3.59], [1.97, 1.6, 5.0], [0.01, 3.7, 4.75], [2.52, 5.7, 4.47], [0.9, 7.03, 1.06], [3.42, 1.62, 10.26], [10.48, 9.91, 0.66], [4.03, 7.5, 9.77], [1.15, 4.31, 10.49], [7.75, 10.37, 3.61]], "Zr": [[8.75, 6.56, 10.19], [0.49, 0.73, 8.15], [6.74, 1.68, 0.2], [7.0, 9.21, 0.63], [4.58, 0.56, 2.41]]}}, "density": {"method": "The volume that VASP's r²SCAN+rVV10 gave after the learned potential's quench.", "known_error": "It was 4% from the measured density (root mean square) in 45 oxide glasses and dense films.", "g_per_cm3": 6.68}, "thermal_conductivity": {"method": "Calculated by the harmonic theory of Allen and Feldman, in r²SCAN+rVV10 without spin, by our plane-wave PAW DFT code. That relaxed the cell's atoms again at its volume, to 0.003 eV/Å, and found its force constants by perturbation theory, at 500 eV and Γ. They were interpolated to 4×4×4 wavevectors, with the long-ranged forces of the Born charges. A mode's diffusivity sums its couplings to the others by the heat flux, and we gave that sum's delta function a Gaussian's standard deviation of 1.2 meV, which is four spacings of the lower half of the modes. The modes have Bose–Einstein statistics, and the structure is frozen at every temperature. Anharmonicity, the long free paths of sound waves, any electrons' heat and a film's interfaces are left out.", "known_error": "It usually reads low, and it failed its check on films. For about 55 bulk oxide glasses at room temperature, it gave a median 0.8 of the measured value, and 0.65 to 1.1 for eight in ten. About a quarter of those were measured as diffusivities, which we multiplied by our own heat capacities. For 19 oxide and nitride films the median was 0.8 too, but that range was 0.5 to 1.6, and it predicted the changes between one laboratory's films no better than assuming none. In–Zn and In–Ga–Zn oxides read 0.45 to 0.75, and no oxide of Hf or Zr could be checked. Other temperatures are nearly unchecked, and the cold values can be much lower still, as Si₃N₄'s was at 100 K.", "at_300_k_w_per_m_k": 0.724, "along_x_y_and_z_at_300_k_w_per_m_k": [0.667, 0.795, 0.709], "by_temperature_w_per_m_k": {"100 K": 0.355, "150 K": 0.491, "200 K": 0.592, "250 K": 0.668, "300 K": 0.724, "400 K": 0.798, "500 K": 0.841, "600 K": 0.868}}, "dielectric_response": {"method": "Perturbation theory in r²SCAN+rVV10 by our DFT code, on a shifted 2×2×2 mesh, with the ions' part from the harmonic modes at Γ. One soft mode can dominate that part in a cell.", "known_error": "These weren't themselves checked against measurements. In 356 oxide cells both constants were a median 2% above those of a method in VASP, whose static constant erred by about 25% against measured oxides. That one was 1.6 to 1.8 times too high for five of nine films with much La or Zr, and only 0.4 to 0.6 of the four highest measured constants, those of Nb₂O₅, SrTa₂O₆, LaLuO₃ and a bismuth borate.", "electronic_dielectric_constant": 4.1, "static_dielectric_constant": 19.1, "mean_born_charges_e": {"Al": 3.27, "O": -2.35, "Si": 3.96, "Ta": 5.88, "Zr": 5.27}}, "run_times": ["r²SCAN+rVV10 relaxation, perturbation theory with a field and Allen–Feldman sums in our DFT code (100 atoms): 640 s on 16 vCPUs (AMD EPYC)."]}